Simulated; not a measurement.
{"material": "A free film of tetragonal (P4₂/nmc) HfO2 with (101) faces, 6 layers of cations thick, in a 1×2 cell, at its crystal's own lattice, bare, doped with 1 × (2 La for Hf and 1 O vacancy) in the cell", "series": ["A free film of tetragonal (P4₂/nmc) HfO2 with (101) faces, 6 layers of cations thick, at its crystal's own lattice, bare, doped with 1 × (2 La for Hf and 1 O vacancy) in the cell. What changes is the cell, in which a larger one dilutes the dopants.", "A free film of HfO2, 6 layers of cations thick, with 8 in each, at its crystal's own lattice, doped with 1 × (2 La for Hf and 1 O vacancy) in the cell. What changes is the phase and its face.", "A free film of tetragonal (P4₂/nmc) HfO2 with (101) faces, 6 layers of cations thick, in a 1×2 cell, at its crystal's own lattice, bare, doped with 1 × (a dopant's neutral group) in the cell. What changes is the dopant.", "A free film of a compound in the phase tetragonal (P4₂/nmc) with (101) faces, 6 layers of cations thick, in a 1×2 cell, at its crystal's own lattice, bare, doped with 1 × (2 La for the host's cation and 1 O vacancy) in the cell. What changes is the compound."], "method": "Plane-wave PAW DFT in VASP 6.6.1, with static nuclei and a 600 eV cutoff, on a neutral periodic film of Hf46La2O95 with 14 Å of vacuum and a dipole correction. It was cut from the crystal's r²SCAN+rVV10 structure (indexed on a cell of 3.565, 3.565 and 5.157 Å at 90.0°, 90.0° and 90.0°), with a face of 7.131 × 14.425 Å at 60.4°. Energies are on a 1×1 k-mesh that is shifted off Γ. Levels are on a 2×1 one with Γ, which can miss a band's edge, and so are HSE06's energies, as differences from r²SCAN+rVV10's. One-shot HSE06 is HSE06's energy and levels on r²SCAN+rVV10's orbitals, without self-consistency. There is no vibrational energy, substrate or electrode. The cell has 48 cation sites, 8 in each layer, so the dopants aren't dilute. At each depth the learned potential PET-MAD, with an electrostatic term of ours, searched their sites and surroundings, from the undoped film's r²SCAN+rVV10 structure. The dopants stay in the named layers of cations, or for an anion beside them, and anything that only balances their charge may lie about a layer further. The middle is only 2 layers under a face's, so it isn't the bulk. It is both central layers, which dopants may share, so the sign of the vacuum's step there can depend on which the search took. r²SCAN+rVV10 relaxed the lowest few, with every atom free and steps from PET-MAD, and the other functionals' values are single points on the lowest that keeps the phase, or failing that the lowest. For the solution energy the undoped film takes up 2 cations of hexagonal La2O3 and gives off 2 cations of monoclinic HfO2. By our own mark, a doped film keeps its phase if the bonds of the half of its cations that lie furthest from the dopants are, as vectors, within 0.16 Å of the undoped film's on average.", "known_errors": ["r²SCAN+rVV10's segregation energies, against 4 estimated from annealed surfaces (Y in ZrO2 and Al2O3, Ca in MgO and Mg in Al2O3): 143% off on average (our mark is 50%), and 3 are too large in size; 4 of 4 have the right sign. This missed our marks. Their trends across dopants, and the solution energies, are unchecked.", "The crystals' ionisation energies in HSE06, one-shot or self-consistent, against 9 from photoemission on oxides and GaN: 7% off on average (our mark is 10%), and 3 are too large in size; the changes between them are 71% off (mark 50%), and 24 of 27 go the right way. This missed our marks.", "A search with twice the effort, from another seed, found a lower form, by over 0.05 eV a cell, in 3 of 35 of the dopants' depths that keep their phase. The largest gain was 1.05 eV a cell, or 70% of their mean solution energy.", "In PBEsol, Quantum ESPRESSO's energies for each area differ from VASP's by 1.1% on average, in 82 of our bare films.", "On average over the 348 of our bare HfO2 films that had both, one-shot HSE06 differs from self-consistent HSE06 by 0.3% in the energy for each area, +0.05 eV (+0.6%) in the ionisation energy and +0.13 eV (+2.5%) in the gap.", "Another code, our DFT code, with its own PAW files, puts the polar, antipolar and tetragonal crystals' r²SCAN+rVV10 energies over the monoclinic's within 2.1 meV per cation of VASP's, and within 3.5%.", "A dopant's own empty level may be further off. One-shot gaps are wider than self-consistent ones by 10% in TiO2, 32% in CeO2, and within 5% of them in our other compounds that had both.", "A doped film often has several nearly tied forms, and which is lowest can change the vacuum's step by 1 eV, or as much as its whole size."], "doubts": ["Some of these results are doubtful; see the notes after them."], "thickness_at_the_crystal's_density_nm": 1.76, "segregation_energy_eV_per_La": {"about": "The film's energy with the dopants there, over that with them in its middle.", "in the top layer": {"r²SCAN+rVV10": -1.906, "r²SCAN": -1.881, "PBEsol": -1.659, "LDA": -1.656, "one-shot HSE06": -1.787, "methods_agree_on_the_sign": "yes"}, "in the second layer": {"r²SCAN+rVV10": -0.643, "r²SCAN": -0.628, "PBEsol": -0.601, "LDA": -0.603, "one-shot HSE06": -0.592, "methods_agree_on_the_sign": "yes"}}, "about_the_edges": "Against the vacuum beside each face. The film's own edges are its last filled and first empty levels, wherever in the film they lie.", "the_undoped_film's_own_edges_eV": {"r²SCAN+rVV10": {"top": {"ionisation_energy": 7.29, "electron_affinity": 2.34}, "bottom": {"ionisation_energy": 7.28, "electron_affinity": 2.34}, "gap": 4.95}, "one-shot HSE06": {"top": {"ionisation_energy": 8.02, "electron_affinity": 1.87}, "bottom": {"ionisation_energy": 8.02, "electron_affinity": 1.87}, "gap": 6.15}}, "about_the_sites": "Coordinations are Hoppe's effective ones, with their weighted bond lengths, and charges are Bader's. A vacancy's place is the undoped film's O site that is left over when the others are paired with the doped film's anions. Those often move so that two or more sites share the vacancy, and another of them, a few Å away, could then as well have been given.", "with_the_dopants": {"in the top layer": {"search": "PET-MAD relaxed 923 starts, of which 405 left the phase, and r²SCAN+rVV10 relaxed 3. Of PET-MAD's starts, 5 came from the forms that like dopants or hosts take. The others ended -0.54 (out of the phase) and -0.04 (out of the phase) eV from this one.", "r²SCAN+rVV10_change_in_the_bonds_far_from_them_A": 0.15, "that_change_in_each_layer_from_the_top_A": [0.49, 0.3, 0.19, 0.15, 0.15, 0.15], "solution_energy_eV_per_La": {"r²SCAN+rVV10": -1.696, "r²SCAN": -1.767, "PBEsol": -1.629, "LDA": -1.557, "one-shot HSE06": -1.806, "methods_agree_on_the_sign": "yes"}, "change_from_the_undoped_film_in_the_top's_vacuum_over_the_bottom's_eV": {"r²SCAN+rVV10": -0.62, "r²SCAN": -0.62, "PBEsol": -0.59, "LDA": -0.6}, "the_film's_own_edges_eV": {"r²SCAN+rVV10": {"top": {"ionisation_energy": 6.55, "electron_affinity": 1.7}, "bottom": {"ionisation_energy": 7.17, "electron_affinity": 2.31}, "gap": 4.85}, "one-shot HSE06": {"top": {"ionisation_energy": 7.28, "electron_affinity": 1.23}, "bottom": {"ionisation_energy": 7.9, "electron_affinity": 1.84}, "gap": 6.06}}, "r²SCAN+rVV10_sites": [{"what": "La", "depth_under_the_top_layer_A": -0.11, "coordination": 6.8, "bond_A": 2.448, "bader_charge_e": 2.18}, {"what": "La", "depth_under_the_top_layer_A": -0.23, "distances_to_those_before_A": [7.13], "coordination": 6.9, "bond_A": 2.457, "bader_charge_e": 2.17}, {"what": "O vacancy", "depth_under_the_top_layer_A": 0.82, "distances_to_those_before_A": [4.14, 4.28]}]}, "in the second layer": {"search": "PET-MAD relaxed 1049 starts, of which 360 left the phase, and r²SCAN+rVV10 relaxed 4. Of PET-MAD's starts, 6 came from the forms that like dopants or hosts take. The others ended -0.30 (out of the phase), -0.05 (out of the phase) and -0.04 (out of the phase) eV from this one.", "r²SCAN+rVV10_change_in_the_bonds_far_from_them_A": 0.03, "that_change_in_each_layer_from_the_top_A": [0.5, 0.42, 0.14, 0.05, 0.02, 0.02], "solution_energy_eV_per_La": {"r²SCAN+rVV10": -0.433, "r²SCAN": -0.514, "PBEsol": -0.571, "LDA": -0.504, "one-shot HSE06": -0.612, "methods_agree_on_the_sign": "yes"}, "change_from_the_undoped_film_in_the_top's_vacuum_over_the_bottom's_eV": {"r²SCAN+rVV10": -0.1, "r²SCAN": -0.1, "PBEsol": -0.1, "LDA": -0.1}, "the_film's_own_edges_eV": {"r²SCAN+rVV10": {"top": {"ionisation_energy": 7.05, "electron_affinity": 2.49}, "bottom": {"ionisation_energy": 7.15, "electron_affinity": 2.59}, "gap": 4.56}, "one-shot HSE06": {"top": {"ionisation_energy": 7.79, "electron_affinity": 1.99}, "bottom": {"ionisation_energy": 7.89, "electron_affinity": 2.09}, "gap": 5.81}}, "r²SCAN+rVV10_sites": [{"what": "La", "depth_under_the_top_layer_A": 2.96, "coordination": 7.9, "bond_A": 2.429, "bader_charge_e": 2.15}, {"what": "La", "depth_under_the_top_layer_A": 2.93, "distances_to_those_before_A": [7.12], "coordination": 7.8, "bond_A": 2.444, "bader_charge_e": 2.15}, {"what": "O vacancy", "depth_under_the_top_layer_A": 0.82, "distances_to_those_before_A": [6.31, 4.11]}]}, "in the middle": {"search": "PET-MAD relaxed 972 starts, of which 670 left the phase, and r²SCAN+rVV10 relaxed 5. Of PET-MAD's starts, 6 came from the forms that like dopants or hosts take. The others ended -0.60 (out of the phase), +0.02 (out of the phase), +0.18 and +0.31 eV from this one.", "r²SCAN+rVV10_change_in_the_bonds_far_from_them_A": 0.15, "that_change_in_each_layer_from_the_top_A": [0.11, 0.17, 0.38, 0.34, 0.18, 0.16], "solution_energy_eV_per_La": {"r²SCAN+rVV10": 0.21, "r²SCAN": 0.114, "PBEsol": 0.03, "LDA": 0.099, "one-shot HSE06": -0.02, "methods_agree_on_the_sign": "too close to tell"}, "change_from_the_undoped_film_in_the_top's_vacuum_over_the_bottom's_eV": {"r²SCAN+rVV10": -0.11, "r²SCAN": -0.11, "PBEsol": -0.1, "LDA": -0.1}, "the_film's_own_edges_eV": {"r²SCAN+rVV10": {"top": {"ionisation_energy": 7.04, "electron_affinity": 2.53}, "bottom": {"ionisation_energy": 7.14, "electron_affinity": 2.63}, "gap": 4.51}, "one-shot HSE06": {"top": {"ionisation_energy": 7.77, "electron_affinity": 2.02}, "bottom": {"ionisation_energy": 7.88, "electron_affinity": 2.13}, "gap": 5.75}}, "r²SCAN+rVV10_sites": [{"what": "La", "depth_under_the_top_layer_A": 5.93, "coordination": 7.9, "bond_A": 2.419, "bader_charge_e": 2.15}, {"what": "La", "depth_under_the_top_layer_A": 8.81, "distances_to_those_before_A": [6.13], "coordination": 7.8, "bond_A": 2.428, "bader_charge_e": 2.16}, {"what": "O vacancy", "depth_under_the_top_layer_A": 6.52, "distances_to_those_before_A": [4.01, 4.14]}]}}, "r²SCAN+rVV10_structure_with_the_dopants_in_the_top_layer": {"cell_A": [[7.131, 0.0, 0.0], [7.131, 12.539, 0.0], [0.0, 0.0, 31.1]], "fractional_positions": {"O": "0.0206 0.6539 0.7757; 0.6303 0.6067 0.7686; 0.1209 0.1306 0.7648; 0.0757 0.3841 0.7600; 0.6532 0.0950 0.7560; 0.0591 0.8891 0.7558; 0.6475 0.8912 0.7556; 0.6613 0.3850 0.7546; 0.2769 0.9709 0.7146; 0.2560 0.4885 0.7144; 0.2815 0.6932 0.7132; 0.8147 0.1993 0.7086; 0.2894 0.2009 0.7084; 0.8187 0.6898 0.7059; 0.7782 0.5086 0.7002; 0.9317 0.8205 0.6737; 0.5074 0.0157 0.6704; 0.9596 0.0145 0.6703; 0.9327 0.3175 0.6695; 0.4408 0.8024 0.6688; 0.4432 0.3085 0.6656; 0.4600 0.5365 0.6580; 0.9720 0.5434 0.6404; 0.1209 0.1295 0.6351; 0.6163 0.1341 0.6252; 0.5817 0.6505 0.6162; 0.0844 0.6751 0.6144; 0.6283 0.8665 0.6134; 0.1350 0.8639 0.6126; 0.6495 0.3622 0.6122; 0.1350 0.3583 0.6115; 0.2681 0.9775 0.5763; 0.2853 0.4819 0.5751; 0.7735 0.9742 0.5723; 0.8269 0.1780 0.5720; 0.3167 0.1780 0.5711; 0.7745 0.4778 0.5700; 0.7902 0.7028 0.5607; 0.2940 0.7066 0.5532; 0.4515 0.3008 0.5345; 0.9500 0.2981 0.5334; 0.9207 0.8207 0.5214; 0.4270 0.8232 0.5206; 0.9892 0.5244 0.5177; 0.4654 0.0262 0.5164; 0.9715 0.0272 0.5163; 0.4759 0.5264 0.5161; 0.6035 0.1410 0.4801; 0.1051 0.1413 0.4787; 0.6211 0.6413 0.4785; 0.1062 0.6443 0.4781; 0.1574 0.3401 0.4759; 0.6570 0.3480 0.4743; 0.1333 0.8645 0.4639; 0.6264 0.8672 0.4629; 0.2878 0.4617 0.4413; 0.7971 0.4656 0.4345; 0.7627 0.9794 0.4277; 0.2548 0.9867 0.4267; 0.3263 0.6853 0.4222; 0.8140 0.6921 0.4219; 0.8006 0.1911 0.4218; 0.3043 0.1893 0.4202; 0.4444 0.3041 0.3843; 0.9603 0.8022 0.3836; 0.4454 0.8106 0.3828; 0.9366 0.3011 0.3825; 0.4996 0.4971 0.3808; 0.0046 0.5180 0.3788; 0.9500 0.0314 0.3716; 0.4705 0.0239 0.3684; 0.6298 0.6264 0.3509; 0.1487 0.6290 0.3371; 0.0965 0.1346 0.3334; 0.5861 0.1463 0.3314; 0.1376 0.3562 0.3284; 0.1429 0.8615 0.3277; 0.6913 0.8423 0.3241; 0.6296 0.3488 0.3224; 0.7778 0.4724 0.2930; 0.3134 0.9588 0.2913; 0.7904 0.9713 0.2870; 0.3500 0.6878 0.2868; 0.8504 0.6554 0.2866; 0.2606 0.4671 0.2860; 0.2772 0.1935 0.2806; 0.8085 0.1768 0.2752; 0.9802 0.7861 0.2441; 0.4926 0.7883 0.2397; 0.4342 0.2942 0.2390; 0.9222 0.3036 0.2384; 0.4638 0.5278 0.2354; 0.4821 0.0258 0.2333; 0.0597 0.0005 0.2289; 0.9358 0.5063 0.2243", "La": "0.4507 0.7927 0.7454; 0.4518 0.2983 0.7416", "Hf": "0.9479 0.5510 0.7448; 0.9536 0.7820 0.7386; 0.4386 0.0471 0.7355; 0.9640 0.0458 0.7354; 0.9718 0.2842 0.7340; 0.5044 0.5357 0.7285; 0.2786 0.7170 0.6464; 0.2913 0.9567 0.6442; 0.7851 0.2148 0.6411; 0.2956 0.4582 0.6410; 0.2905 0.2120 0.6407; 0.7802 0.7099 0.6402; 0.7912 0.9574 0.6371; 0.7962 0.4634 0.6368; 0.6155 0.8787 0.5467; 0.6240 0.1274 0.5466; 0.1188 0.6291 0.5459; 0.1211 0.8767 0.5457; 0.6205 0.3810 0.5453; 0.6174 0.6280 0.5448; 0.1198 0.3762 0.5447; 0.1256 0.1230 0.5439; 0.9622 0.5465 0.4514; 0.4533 0.0409 0.4508; 0.9478 0.0414 0.4507; 0.9508 0.7927 0.4506; 0.4584 0.7889 0.4502; 0.4615 0.2901 0.4499; 0.4658 0.5372 0.4497; 0.9629 0.2877 0.4490; 0.8064 0.4578 0.3585; 0.2708 0.9611 0.3577; 0.3045 0.7140 0.3567; 0.7792 0.2044 0.3554; 0.8160 0.6981 0.3549; 0.2750 0.2042 0.3542; 0.7922 0.9493 0.3540; 0.3074 0.4475 0.3516; 0.1656 0.6234 0.2682; 0.5895 0.1258 0.2640; 0.1266 0.1054 0.2617; 0.1665 0.8653 0.2611; 0.1004 0.3715 0.2605; 0.6431 0.8764 0.2604; 0.6093 0.3674 0.2581; 0.6659 0.6052 0.2551"}}, "notes_on_the_results": {"doubts": ["The film with the dopants in the top layer is only metastable. Another, in which the bonds far from them change by 0.31 Å, lies 0.54 eV a cell lower in r²SCAN+rVV10. No barrier towards the lower film was calculated, so this one may only rest on a shoulder on the way there.", "PET-MAD hasn't shown that the film with the dopants in the top layer returns to its phase with the host's own atoms put back, so its values may include a lasting rearrangement of the host.", "The film with the dopants in the second layer is only metastable. Another, in which the bonds far from them change by 0.29 Å, lies 0.30 eV a cell lower in r²SCAN+rVV10. No barrier towards the lower film was calculated, so this one may only rest on a shoulder on the way there.", "PET-MAD hasn't shown that the film with the dopants in the second layer returns to its phase with the host's own atoms put back, so its values may include a lasting rearrangement of the host.", "The film with the dopants in the middle is only metastable. Another, in which the bonds far from them change by 0.48 Å, lies 0.60 eV a cell lower in r²SCAN+rVV10. No barrier towards the lower film was calculated, so this one may only rest on a shoulder on the way there.", "The undoped film may have such a lower form too, whether or not its own record has found one, so this doesn't show that the dopants cause it."]}, "run_times": ["a crystal's r²SCAN+rVV10 relaxation in VASP, with steps from PET-MAD, 2 runs (5 to 12 atoms): 264 to 461 s each on 8 vCPUs (AMD EPYC).", "a search of the faces with the learned potential PET-MAD, 4 runs (72 to 144 atoms): 217 to 1,610 s each on 16 vCPUs (AMD EPYC, Intel Xeon).", "a film's r²SCAN+rVV10 relaxation in VASP, with steps from PET-MAD (72 atoms): 1,843 s on 16 vCPUs (AMD EPYC).", "a film's r²SCAN+rVV10 relaxation in VASP, with steps from PET-MAD, 29 runs (143 to 144 atoms): 1,108 to 7,991 s each on 32 vCPUs (AMD EPYC, Intel Xeon).", "a search of the dopants' sites with the learned potential PET-MAD, 12 runs (143 atoms): 807 to 2,216 s each on 32 vCPUs (AMD EPYC, Intel Xeon).", "a search of the dopants' sites with the learned potential PET-MAD, 6 runs (143 atoms): 147 to 468 s each on 8 vCPUs (AMD EPYC, Intel Xeon).", "a film's single points in VASP, in r²SCAN+rVV10, r²SCAN, PBEsol and the LDA, with Bader's charges by critic2, 4 runs (143 to 144 atoms): 2,454 to 9,793 s each on 32 vCPUs (AMD EPYC, Intel Xeon).", "a film's one-shot HSE06 single point in VASP, after one in r²SCAN+rVV10, 4 runs (143 to 144 atoms): 4,215 to 6,168 s each on 32 vCPUs (AMD EPYC, Intel Xeon).", "a crystal's single points in VASP, in r²SCAN+rVV10, r²SCAN, PBEsol and the LDA, with Bader's charges by critic2, 2 runs (5 to 24 atoms): 186 to 351 s each on 8 vCPUs (AMD EPYC).", "a crystal's one-shot HSE06 single point in VASP, after one in r²SCAN+rVV10 (24 atoms): 282 s on 16 vCPUs (AMD EPYC).", "a crystal's one-shot HSE06 single point in VASP, after one in r²SCAN+rVV10, 2 runs (5 to 12 atoms): 135 to 155 s each on 8 vCPUs (AMD EPYC).", "a crystal's r²SCAN+rVV10 relaxation in VASP, with steps from PET-MAD (12 atoms): 473 s on 16 vCPUs (AMD EPYC).", "a crystal's single points in VASP, in r²SCAN+rVV10, r²SCAN, PBEsol and the LDA, with Bader's charges by critic2 (12 atoms): 176 s on 16 vCPUs (AMD EPYC)."]}